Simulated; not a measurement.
{"series": "Metals at charge +2 in amorphous sp²-bonded BN", "what_changes": "the metal", "about": "These values are gathered from the members' own records, and the series may have further members that aren't given here. A pair of members is compared in the methods that have both. The methods disagree on it if two put it in opposite orders, each by more than any stated margin, and it's otherwise too close to tell if one is within that margin. Signs are counted likewise. A percentage is null where the mean size is within the margin. Agreement between methods doesn't show that they're right.", "quantities": [{"quantity": "the barrier to moving 10 Å from the lowest site, in eV", "methods_and_checks": ["Plane-wave PAW DFT, at Γ, as means over one to four periodic amorphous cells. The cells were quenched by a learned potential, or built by bond switching with an assumed chemistry and annealed by one, and then relaxed by DFT. r²SCAN found the structures. The other methods are single points at its lowest sites and its one or two highest tops, and may themselves prefer others. DD-PBE0 is PBE0 with 1/ε∞ of exact exchange. The guest is one added atom, and a charge is the whole cell's. The barriers missed their check, as singly charged ions' barriers in SiO₂ and As₂Se₃ were about a quarter too low, and most other films and charges are unchecked. Cells scatter by about 20%, and barriers over 2.8 eV are usually too high, as lower chains are missed."], "members": [{"member": "Sr", "note": "r²SCAN's cells give 2.73, 3.05 and 3.11. Some have doubts on their state or path.", "r²SCAN": 2.96, "r²SCAN+rVV10": 3.0, "PBEsol": 2.64, "HSE06": 2.86, "DD-PBE0": 2.87}, {"member": "W", "note": "r²SCAN's cells give 3.72, 3.04 and 4.02. Some have doubts on their state or path.", "r²SCAN": 3.59, "r²SCAN+rVV10": 3.6, "PBEsol": 3.07, "HSE06": 3.51, "DD-PBE0": 3.55}], "agreement": {"margin": 0.15, "all methods": {"on_each_member's_sign": {"agree": 2, "disagree": 0}, "on_each_pair's_order": {"agree": 1, "disagree": 0}}, "r²SCAN+rVV10 against r²SCAN": {"on_each_member's_sign": {"agree": 2, "disagree": 0}, "on_each_pair's_order": {"agree": 1, "disagree": 0}, "mean_difference": 0.025, "mean_absolute_difference_as_percent_of_the_mean_size": 0.8, "mean_absolute_difference_in_changes_between_members_as_percent_of_their_mean_size": 4.8}, "PBEsol against r²SCAN": {"on_each_member's_sign": {"agree": 2, "disagree": 0}, "on_each_pair's_order": {"agree": 1, "disagree": 0}, "mean_difference": -0.42, "mean_absolute_difference_as_percent_of_the_mean_size": 12.8, "mean_absolute_difference_in_changes_between_members_as_percent_of_their_mean_size": 31.7}, "HSE06 against r²SCAN": {"on_each_member's_sign": {"agree": 2, "disagree": 0}, "on_each_pair's_order": {"agree": 1, "disagree": 0}, "mean_difference": -0.09, "mean_absolute_difference_as_percent_of_the_mean_size": 2.7, "mean_absolute_difference_in_changes_between_members_as_percent_of_their_mean_size": 3.2}, "DD-PBE0 against r²SCAN": {"on_each_member's_sign": {"agree": 2, "disagree": 0}, "on_each_pair's_order": {"agree": 1, "disagree": 0}, "mean_difference": -0.065, "mean_absolute_difference_as_percent_of_the_mean_size": 2.0, "mean_absolute_difference_in_changes_between_members_as_percent_of_their_mean_size": 7.9}}}]}